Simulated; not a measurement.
{"formula": "Hg2PO3F", "space_group": "Ibam", "property": "electric field gradients and quadrupole couplings", "method": {"name": "r²SCAN", "program": "dft", "known_error": "These runs use's own PAW data, which differ from the ground state's."}, "notes": ["The gradients are for atoms at rest. Vzz is the tensor's principal value of largest size. A coupling is the size of eQVzz/h, for the isotope's tabulated quadrupole moment Q (Stone, IAEA, INDC(NDS)-0833, 2021). A site's number counts its element's sites in the structure's order.", "Spin–orbit coupling is left out, which can move the gradients at and beside Hg. In our tests it moved some heavy elements' by next to nothing, and Bi's in Bi₂Se₃ by over half.", "We haven't compared a gradient at Hg with measurement, so the known error doesn't cover it.", "The remaining notes are on the crystal's structure and ground state.", "The gap in r²SCAN is typically 20 to 30% too narrow, by our tests."], "caution": "Some of these results are doubtful; see the notes after them.", "structure": {"cell": {"a": 9.245, "b": 12.407, "c": 8.674}, "sites": [["Hg", "16k", 0.2119, 0.1008, 0.2216], ["P", "8j", 0.0464, 0.7461, 0], ["O", "8j", 0.0614, 0.1629, 0], ["O", "16k", 0.137, 0.2591, 0.3532], ["F", "8j", 0.041, 0.3629, 0]], "relaxed_in": "r²SCAN", "starting_structure": "a measured one from the Crystallography Open Database"}, "values": {"sites": {"Hg": {"Vzz_1e21_V_per_m2": -36.6, "asymmetry": 0.04, "Vzz_axis": "towards a neighbouring Hg", "isotope": "201Hg", "quadrupole_coupling_size_MHz": 342, "highest_NQR_line_MHz": 171}, "P": {"Vzz_1e21_V_per_m2": 7.13, "asymmetry": 0.22}, "O1": {"Vzz_1e21_V_per_m2": 8.15, "asymmetry": 0.37, "isotope": "17O", "quadrupole_coupling_size_MHz": 5.04, "highest_NQR_line_MHz": 1.48}, "O2": {"Vzz_1e21_V_per_m2": -8.18, "asymmetry": 0.99, "isotope": "17O", "quadrupole_coupling_size_MHz": 5.06, "highest_NQR_line_MHz": 1.34}, "F": {"Vzz_1e21_V_per_m2": 16.6, "asymmetry": 0.03}}}, "ground_state": {"method": "r²SCAN", "program": "dft", "energy_above_hull_meV_per_atom": 0, "magnetic_order": "none"}, "notes_on_the_results": {"notes": ["Among the atoms of Hg, Vzz lies along 4 different directions.", "Where the asymmetry is near 1, Vzz's sign and axis say little."]}, "run_times": {"this_property": ["r²SCAN single point with electric field gradients (28 atoms, 75 k-points): 23 s on 4 vCPUs (Intel Xeon)."]}}